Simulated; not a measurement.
{"step": "CNH* → CN* + H*", "face": "MnP-type RhSi(011)", "about": "Part of a network of reactions for the thermal atomic layer deposition of RhSi on itself. The slab was cut from the crystal at rev-vdW-DF2's lattice (a = 5.570, b = 3.107, c = 6.393 Å), and is 7.0 Å thick, with its lowest 50% of atoms held and Si outermost. In rev-vdW-DF2 it had the lowest surface energy of 38 endings of 9 low-index faces that aren't polar, each in its smallest cell, at chemical potentials midway between those of the film's equilibria with its two neighbouring solids. In rev-vdW-DF2's tests of this slab with Cl, CO and an adatom, a finer k-mesh than the energies' moved an energy of adsorption by up to 0.02 eV (1.2%), and more held layers by 0.05 eV (3.8%), where the percentages are of those energies' mean size. The film is taken to be this form of the crystal, though it may grow in another, or be amorphous.", "method": "Plane-wave PAW DFT in our DFT code. rev-vdW-DF2 made the structures and vibrations, from starts that learned potentials proposed, and r²SCAN+rVV10, optB88-vdW and RPBE are single points on those structures. optB88-vdW is close kin to rev-vdW-DF2, so their agreement shows little, and RPBE has no dispersion, so it binds large fragments too weakly. A star marks what is adsorbed. Each fragment is alone in its cell on a clean face, where a film that grows is crowded and rough. Energies are electronic, with no zero-point energy unless they say so. The slab is Rh48Si48, with its lowest 48 atoms held, in a cell of 1.58 nm² by 22.5 Å, with a dipole correction. Its k-mesh is 2×2 shifted for structures and 2×2 shifted for energies, which are extrapolated from a Gaussian smearing of 0.2 eV. Each energy had a search for lower electronic states. rev-vdW-DF2's also tested for a magnet, and the other methods have spin only where it found one. Wavenumbers are with the slab held still, so by the reduced mass the stretch of a bond to one of its atoms is too low, by up to about half where that atom is much the lighter. Reactants and products are each at their lowest found, and apart, from runs that aren't among those timed here. Atoms count as bonded within 1.22 times the sum of their covalent radii plus 0.1 Å, and hollows of different stacking aren't told apart.", "search": "The learned potential PET-MAD began 18 scans and 40 guesses with the bonds half made, and refined the lowest, which it also tried at 24 other places. Another learned potential climbed from 32 copies of the lowest tops. DFT tried 3 of the lowest paths, and a lower one may exist. Moves between sites and conformers are taken to be faster than the step. One calculator jumped between all these structures, which is the likely cause of any warning on its trajectory's energy.", "known_errors": ["Against 15 barriers of small molecules on Ru, Rh, Ir and NiAl, derived from measurements (three are those of functionals that match molecular beams, one of them RPBE), the mean absolute error was 0.41 eV (46% of the mean size) in rev-vdW-DF2, 0.50 (55%) in r²SCAN+rVV10, 0.35 (39%) in optB88-vdW and 0.16 (18%) in RPBE. On average rev-vdW-DF2 put the 7 from the gas 0.56 eV (77%) too low, the 5 splittings on the surface 0.29 eV (31%) too low and the 3 recombinations 0.28 eV (22%) too high. In rev-vdW-DF2, 29 differences between them of over 0.2 eV (0.87 on average) were 58% off, and 86% had the right sign. So rev-vdW-DF2 missed our pass mark (0.2 eV and 25%, with differences under 50% off and 85% right in sign). RPBE met it. Trends between faces are barely tested. No measured case had a halogen, a precursor or a large ligand, or was on Mo or a silicide.", "A random 162 steps were searched again on PET-MAD alone, about three times as hard and from another seed. In rev-vdW-DF2 its top was over 0.1 eV lower (about 14% of a typical barrier) in 24, and that much higher in 11. Only 10 of the lower ones were converged saddles that lead to the products, and those were at most 0.5 eV lower.", "As a test of the program alone, VASP made r²SCAN+rVV10 single points on the same structures for 1099 steps of smaller fragments without spin. Its barriers differed from our DFT code's by a mean 0.004 eV (0.6% of their mean size), and by at most 0.03."], "outcome": "The top is a saddle that was converged on DFT's forces, with a negative curvature along its mode. DFT relaxations from its two sides gave the structures before and after it. Those could stop at 0.05 eV/Å, so either may be a shelf and no true minimum.", "top_above_the_reactants_eV": {"rev-vdW-DF2": 0.95, "r²SCAN+rVV10": 0.89, "optB88-vdW": 0.91, "RPBE": 0.88, "range": "0.07 eV, 8% of their mean size (0.06 eV without RPBE)"}, "reaction_energy_eV": {"rev-vdW-DF2": 0.01, "r²SCAN+rVV10": -0.15, "optB88-vdW": -0.16, "RPBE": -0.35, "range": "0.36 eV, 215% of their mean size (0.17 eV without RPBE)", "signs": "too near zero to tell"}, "rates": {"about": "By transition-state theory, at kT/h over the highest in free energy of the top and the two sides, with no tunnelling, diffusion or count of equivalent paths. Where two fragments meet, a constant is per site, and is to be multiplied by both coverages. The adsorbate's atoms vibrate harmonically on a rigid slab, with imaginary modes and those under 50 cm⁻¹ raised to that, which understates the entropy of what is loosely bound.", "°C": [200, 300, 400], "forward": {"rev-vdW-DF2_zero_point_change_to_the_top_eV": -0.22, "rev-vdW-DF2_prefactor_over_the_top_at_300_°C_per_s": "5.3e+13", "log10_rate_constant_per_s": {"rev-vdW-DF2": [5.8, 7.3, 8.3], "r²SCAN+rVV10": [6.5, 7.8, 8.8], "optB88-vdW": [6.2, 7.6, 8.6], "RPBE": [6.5, 7.9, 8.9], "range": [0.7, 0.6, 0.6], "range_without_RPBE": [0.7, 0.5, 0.5]}}, "backward": {"rev-vdW-DF2_zero_point_change_to_the_top_eV": -0.09, "rev-vdW-DF2_prefactor_over_the_top_at_300_°C_per_s": "1.6e+12", "log10_rate_constant_per_s": {"rev-vdW-DF2": [3.2, 4.8, 5.9], "r²SCAN+rVV10": [2.2, 3.9, 5.2], "optB88-vdW": [1.8, 3.6, 4.9], "RPBE": [0.1, 2.2, 3.7], "range": [3.1, 2.6, 2.2], "range_without_RPBE": [1.4, 1.2, 1.0]}}}, "in_rev-vdW-DF2": {"apart": {"CNH*": "C to 2 Rh and 1 Si; N to 1 Si", "CN*": "C to 1 Si", "H*": "H to 1 Si"}, "along_the_path": {"before": {"eV_against_the_top_on_the_structures_mesh": -0.69, "parting_N2–H3_Å": 1.03, "bonded": "C to 1 Rh and 1 Si"}, "top": {"eV_against_the_top_on_the_structures_mesh": 0.0, "parting_N2–H3_Å": 1.33, "bonded": "C to 1 Si; H to 1 Rh"}, "after": {"eV_against_the_top_on_the_structures_mesh": -0.9, "parting_N2–H3_Å": 3.83, "bonded": "C to 1 Si; H to 2 Rh"}}, "at_the_top": {"bonds_to_the_slab_Å": {"C1–Si(s)": [1.91], "H3–Rh(s)": [1.86]}, "own_bonds_Å": {"C1–N2": 1.19, "N2–H3": 1.33}, "bader_charge_e": -0.6, "bader_charges_e": {"C1": 0.33, "N2": -1.18, "H3": 0.24}, "work_function_eV": {"clean": 4.84, "with_it": 4.99}, "d_band_centre_of_the_bonded_atoms_when_clean_eV": -2.06, "largest_move_of_a_slab_atom_Å": 0.18, "wavenumbers_cm-1": "1008i 87 206 315 357 406 693 909 1938", "structure_Å": "C1 0.00 0.00 1.62; N2 0.69 -0.90 1.96; H3 1.24 -1.67 1.02; Si(s) -0.70 1.04 0.18; Rh(s) 1.70 -2.30 -0.67"}}, "run_times": ["a search for a fragment's poses with the learned potential PET-MAD (99 atoms): 123 s on 16 vCPUs (AMD EPYC).", "a search for a step's saddles with the learned potential PET-MAD (99 atoms): 2,061 s on 16 vCPUs (Intel Xeon).", "rev-vdW-DF2 search for a saddle and its ends in our DFT code, with the learned potential PET-MAD choosing the steps, 2 runs (99 atoms): 641 to 928 s each on 16 vCPUs (AMD EPYC).", "rev-vdW-DF2 relaxation of a slab in our DFT code (96 atoms): 34 s on 16 vCPUs (AMD EPYC).", "rev-vdW-DF2 single point on a slab in our DFT code, with a search for lower electronic states, 3 runs (96 to 99 atoms): 20 to 364 s each on 16 vCPUs (AMD EPYC, Intel Xeon).", "r²SCAN+rVV10 single point on a slab in our DFT code, with a search for lower electronic states, 2 runs (96 to 99 atoms): 98 to 178 s each on 16 vCPUs (AMD EPYC).", "optB88-vdW single point on a slab in our DFT code, with a search for lower electronic states, 2 runs (96 to 99 atoms): 34 to 55 s each on 16 vCPUs (AMD EPYC, Intel Xeon).", "RPBE single point on a slab in our DFT code, with a search for lower electronic states, 2 runs (96 to 99 atoms): 19 to 72 s each on 16 vCPUs (AMD EPYC, Intel Xeon).", "searches for saddles and their ends with a learned potential, and not DFT (99 atoms): 13 s on one shared H100.", "rev-vdW-DF2 force constants of an adsorbate by finite differences in our DFT code (99 atoms): 462 s on 16 vCPUs (Intel Xeon)."]}